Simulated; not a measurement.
{"formula": "LiAsSe2", "space_group": "Cc", "property": "quasiparticle band gap", "method": {"name": "G₀W₀ from r²SCAN, without phonons or spin–orbit coupling, but for the values that name the coupling", "program": "dft", "known_error": "In our tests on 44 semiconductors without heavy atoms, none an oxide, G₀W₀ from r²SCAN missed the measured band gap by 0.15 eV on average, and was more often too wide."}, "notes": ["For the gap with spin–orbit coupling, each band edge is moved as the coupling moves it in r²SCAN.", "The DFT code gives the quasiparticle levels, and our own scripts extrapolate them in plane waves and k-points and interpolate them onto a denser mesh of k-points.", "Coordinates of k are in the reciprocal axes of the conventional cell."], "caution": "The crystal's structure or ground state is in some doubt; see the notes after the results.", "structure": {"cell": {"a": 12.48, "b": 5.612, "c": 5.637, "beta": 112.72}, "sites": [["Li", "4a", 0, 0.2323, 0], ["As", "4a", 0.2155, 0.283, 0.6711], ["Se", "4a", 0.0136, 0.2634, 0.5193], ["Se", "4a", 0.2574, 0.2869, 0.2768]], "relaxed_in": "r²SCAN", "starting_structure": "a measured one from the Crystallography Open Database"}, "values": {"band_gap_eV": 1.48, "gap_type": "indirect", "valence_top_at": "near k = (0.39, 0.55, −0.37)", "conduction_bottom_at": "near k = (0.07, 0.52, −0.02)", "least_direct_gap_eV": 1.55, "least_direct_gap_at": "near k = (0, 0.51, 0)", "numerical_error_eV": 0.06, "quasiparticle_weight_at_valence_top": 0.75, "quasiparticle_weight_at_conduction_bottom": 0.76, "gap_between_the_same_states_in_r²SCAN_eV": 0.92, "gap_between_the_same_states_with_bare_exchange_eV": 5.5, "band_gap_with_spin_orbit_eV": 1.44, "conduction_bottom_with_spin_orbit_at": "near k = (0, 0.53, 0)", "least_direct_gap_with_spin_orbit_eV": 1.51}, "measured": ["Measured: band gap 1.11 eV (powder).", "Measured: band gap 1.06 eV (powder).", "Measured: optical gap 1.06 eV (at an unstated temperature)."], "ground_state": {"method": "r²SCAN", "program": "dft", "energy_above_hull_meV_per_atom": 0, "band_gap_eV": 0.92, "magnetic_order": "none"}, "notes_on_the_results": {"notes": ["On 72 k-points, with the screening and the empty bands cut off at 100 eV, G₀W₀'s gap is an unconverged 1.43 eV. Extrapolating the mesh, from 30 and 72 points, changes that by −0.03 eV. Extrapolating the basis, by runs with harder PAW files and cutoffs of up to 260 eV on a coarser mesh, and by a remainder that is fitted to higher cutoffs in small cells, changes it by +0.08 eV. An edge lies between the mesh's points, where the correction is interpolated. The numerical error is about ±0.06 eV, mostly from the basis.", "The remaining notes are on the crystal's structure and ground state.", "Learned potentials relaxed some other structures of this formula and put them higher, and DFT didn't calculate them, so one may still be lower."]}, "run_times": {"this_property": ["G₀W₀@r²SCAN quasiparticle energies with their ground state, 4 runs (8 atoms): from 9 s (4 k-points, 463 bands, 100 eV screening cutoff) to 76 s (30 k-points, 463 bands, 100 eV screening cutoff) on 4 vCPUs (Intel Xeon), summing to 1.9 min.", "G₀W₀@r²SCAN quasiparticle energies with their ground state, 2 runs (8 atoms): 19 s (4 k-points, 1,783 bands, 260 eV screening cutoff) and 68 s (72 k-points, 463 bands, 100 eV screening cutoff) on 16 vCPUs (Intel Xeon).", "r²SCAN single point with band energies, 2 runs (8 atoms, 48 k-points): 11 s (bands at 3 k-points) and 21 s (bands at 28 k-points) on 4 vCPUs (Intel Xeon).", "r²SCAN+SOC single point with band energies (8 atoms, 48 k-points, with a search for the band edges over many further k-points): 26 s on 16 vCPUs (Intel Xeon).", "Together these used 40 vCPU-minutes."]}}